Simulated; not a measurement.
{"formula": "Ag2Mg3F8", "space_group": "C2/m", "property": "lattice thermal conductivity", "of": {"temperature_K": 300}, "method": {"name": "the phonons' Boltzmann equation with three-phonon, four-phonon and isotope scattering, and wave-like tunnelling between branches, on forces from r²SCAN", "program": "The DFT code, phono3py 4.13 and FourPhonon 1.3, with our own scripts for the force constants", "known_error": "In our test of r²SCAN near 300 K on 7 crystals with such strongly damped phonons, it was typically a factor of 1.4 from the measured value, and mostly too low."}, "notes": ["The crystal is taken as perfectly ordered, and any mixing of its elements on one kind of site, as in a solid solution, would usually lower the conductivity, and greatly if their masses differ widely.", "The conductivity is a mean over directions, for the perfect lattice as it is at 0 K, whether or not that survives to this temperature.", "The force constants were fitted to the forces in 108 randomly displaced supercells, with Born charges found by perturbation theory with r²SCAN.", "The strongest bonds set the cubic forces' share, which says little of a loosely held atom.", "The carriers' medians are weighted by the heat that each mode carries, and that of the free path needn't be the product of the other two. These medians follow whichever modes still carry the heat, so more scattering can raise them.", "The carriers' speed along a direction is only its part that way, and the figures that name no direction are of the mean.", "Branches are counted from the lowest at each wavevector.", "The phonons' mesh has 630 wavevectors, and a listed mode's share of the heat is that of all its equivalent wavevectors together. The modes nearest Γ also stand for the longer waves that the mesh misses, so their shares, and those of the lowest frequencies, depend on the mesh.", "Tunnelling between branches is in the conductivity, and is left out of the shares of the heat and of the medians.", "An element's sites are numbered in the order in which the structure lists them.", "Wavevectors q are in the reciprocal axes of the conventional cell.", "The remaining notes are on the crystal's structure and ground state.", "r²SCAN puts Cu's and Ag's filled d levels too high, so such a compound's gap is typically 1 to 2 eV too narrow, and can close."], "caution": "Some of these results are doubtful; see the notes after them.", "structure": {"cell": {"a": 11.486, "b": 6.135, "c": 5.23, "beta": 71.46}, "sites": [["Ag", "4i", 0.2755, 0, 1.1605], ["Mg", "2a", 0, 0, 0], ["Mg", "4h", 0, 0.2594, 0.5], ["F", "4i", 0.0916, 0, 0.6008], ["F", "4i", 0.3984, 0, 0.4462], ["F", "8j", 0.0969, 0.2212, 0.1163]], "relaxed_in": "r²SCAN", "starting_structure": "a calculated one from the Alexandria database"}, "values": {"conductivity_W_per_m_K": 2.0, "conductivity_by_axis_W_per_m_K": {"a": 1.5, "b": 1.9, "c": 2.7}, "principal_conductivities_W_per_m_K": [1.3, 1.9, 2.7], "isotopically_pure_conductivity_W_per_m_K": 2.0, "conductivity_in_100_nm_grains_W_per_m_K": 1.7, "conductivity_by_axis_within_one_100_nm_grain_W_per_m_K": {"a": 1.2, "b": 1.7, "c": 2.4}, "frequency_below_which_heat_is_carried_in_100_nm_grains_cm-1": {"50%": 59, "90%": 315}, "percent_of_heat_by_the_lowest_three_branches_in_100_nm_grains": 54, "lattice_thermal_diffusivity_mm2_per_s": 0.74, "isochoric_heat_capacity_MJ_per_m3_K": 2.62, "heat_carriers": {"median_free_path_nm": 7.2, "median_speed_km_per_s": 2.0, "median_lifetime_ps": 4.2, "percent_of_heat_capacity_that_carries_half_the_heat": 1.5}, "heat_carriers_along_the_best_direction": {"median_speed_km_per_s": 1.7, "median_lifetime_ps": 3.2, "percent_of_heat_capacity_that_carries_half_the_heat": 1.6}, "heat_carriers_along_the_worst_direction": {"median_speed_km_per_s": 1.4, "median_lifetime_ps": 6.0, "percent_of_heat_capacity_that_carries_half_the_heat": 0.34}, "frequency_below_which_heat_is_carried_cm-1": {"50%": 48, "90%": 290}, "percent_of_heat_by_frequency_cm-1": {"0 to 50": 51, "50 to 100": 17, "100 to 150": 8, "150 to 200": 7, "200 to 250": 3, "250 to 300": 4, "300 to 350": 4, "350 to 400": 2, "over 400": 4}, "percent_of_heat_by_branch": {"1": 18, "2": 23, "3": 19, "4": 2, "5": 2, "6": 1, "7 to 39": 34}, "modes_that_carry_the_most_heat": [{"branch": 3, "at": "q = (1/5, 0, 0)", "equivalent_wavevectors": 2, "frequency_cm-1": 27, "speed_km_per_s": 4.4, "lifetime_ps": 17, "percent_of_heat": 2.3}, {"branch": 3, "at": "q = (0, 0, 1/9)", "equivalent_wavevectors": 2, "frequency_cm-1": 35, "speed_km_per_s": 4.4, "lifetime_ps": 13, "percent_of_heat": 2.3}, {"branch": 2, "at": "q = (1/5, 1/7, 0)", "equivalent_wavevectors": 4, "frequency_cm-1": 22, "speed_km_per_s": 2.4, "lifetime_ps": 23, "percent_of_heat": 2.2}, {"branch": 3, "at": "q = (1/5, 0, 1/9)", "equivalent_wavevectors": 2, "frequency_cm-1": 39, "speed_km_per_s": 4.5, "lifetime_ps": 12, "percent_of_heat": 2.0}, {"branch": 3, "at": "q = (0, 1/7, 0)", "equivalent_wavevectors": 2, "frequency_cm-1": 36, "speed_km_per_s": 3.8, "lifetime_ps": 13, "percent_of_heat": 1.9}, {"branch": 3, "at": "q = (1/5, 1/7, 0)", "equivalent_wavevectors": 4, "frequency_cm-1": 41, "speed_km_per_s": 3.6, "lifetime_ps": 8.0, "percent_of_heat": 1.7}, {"branch": 3, "at": "q = (1/5, 1/7, 1/9)", "equivalent_wavevectors": 4, "frequency_cm-1": 48, "speed_km_per_s": 3.5, "lifetime_ps": 8.0, "percent_of_heat": 1.5}, {"branch": 2, "at": "q = (1/5, 0, 1/9)", "equivalent_wavevectors": 2, "frequency_cm-1": 18, "speed_km_per_s": 2.2, "lifetime_ps": 34, "percent_of_heat": 1.4}], "heat_capacity_weighted_anharmonic_linewidth_percent_of_frequency": 4.2, "cubic_forces_at_classical_thermal_displacements_percent_of_harmonic": 22, "four_phonon_percent_of_heat_carrying_phonons_scattering": 14, "tunnelling_percent_of_conductivity": 22}, "ground_state": {"method": "r²SCAN", "program": "dft", "energy_above_hull_meV_per_atom": 64, "magnetic_order": "none"}, "notes_on_the_results": {"notes": ["The direction of the lowest principal value lies 4° from the normal to b and c.", "The conductivity would be 13% higher without four-phonon scattering, and unchanged in the relaxation-time approximation.", "Our own correction for the longest sound waves, which phono3py's mesh samples poorly, gives 10% of the conductivity.", "The grains' walls are taken to scatter every phonon. The conductivity in grains includes 0.44 W/(m K) of tunnelling, which was calculated again with the walls' scattering added to the modes' widths. The values by axis within one grain include tunnelling.", "Tunnelling isn't calculated again for the mean values without four-phonon scattering and with one isotope of each element, but is held at 0.43 W/(m K).", "By the fitted force constants, the lowest optical mode at Γ is 66 cm⁻¹, moving the atoms mostly along b, with 83% of its kinetic energy on Ag and 12% on F; and the lowest mode of the waves that double the cell, at q = (1/2, 1/2, 1/2), is 40 cm⁻¹, moving the atoms mostly along c, with 67% of its kinetic energy on Ag and 24% on F (12% on F3 and 11% on F2). A mode can be low because its atoms are heavy, so these shares needn't show which atom is held most loosely.", "At 300 K its phonons are strongly damped. Heat then also shifts their frequencies, which is left out, and can change the value by a third or more.", "A separate calculation of its harmonic spectrum, by frozen waves, found no imaginary mode at its own wavevectors.", "The remaining notes are on the crystal's structure and ground state.", "The crystal's relaxation moved far from the starting structure."]}, "run_times": {"this_property": ["Drawing of randomly displaced supercells: 1 s on 4 vCPUs (Intel Xeon).", "r²SCAN single point, 72 runs: from 9 s (39 atoms, 4 k-points) to 21 s (65 atoms, 4 k-points) on 4 vCPUs (AMD EPYC), summing to 19 min.", "r²SCAN single point, 40 runs: from 7 s to 20 s (both of those: 52 atoms, 2×2×2 k-mesh) on 16 vCPUs, summing to 6.8 min.", "r²SCAN DFPT permittivity and Born charges with their ground state (13 atoms, 60 k-points, further k-points of its own for the field's response): 25 s on 16 vCPUs (AMD EPYC).", "phono3py and FourPhonon, phonon Boltzmann transport with three-phonon scattering and randomly sampled four-phonon processes, after a fit of force constants to given forces (13 atoms, 630 three-phonon q-points): 5.8 min on 16 vCPUs (Intel Xeon).", "Together these used 4.8 vCPU-hours."]}}